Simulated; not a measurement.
{"fragment": "AlH2(acac)", "formula": "AlC5H9O2", "abbreviations": {"acac": "acetylacetonate, C5H7O2"}, "face": "Rh(111)", "about": "Part of a network of reactions for the thermal atomic layer deposition of Rh on itself. The slab was cut from the crystal at rev-vdW-DF2's lattice (a = 3.811 Å), and is 6.6 Å thick, with its lowest 50% of atoms held. In rev-vdW-DF2's tests of this slab with Cl, CO and an adatom, a finer k-mesh than the energies' moved an energy of adsorption by up to 0.01 eV (0.6%), a wider cell (where the site was the same) by 0.04 eV (2.1%), and more held layers by 0.06 eV (3.0%), where the percentages are of those energies' mean size. The clean slab has no moment in rev-vdW-DF2, but r²SCAN+rVV10 has a magnetic state that is 3 meV an atom lower, which isn't used.", "method": "Plane-wave PAW DFT. rev-vdW-DF2 made the structures and vibrations, from starts that learned potentials proposed, and r²SCAN+rVV10, optB88-vdW and RPBE are single points on those structures. optB88-vdW is close kin to rev-vdW-DF2, so their agreement shows little, and RPBE has no dispersion, so it binds large fragments too weakly. A star marks what is adsorbed. Each fragment is alone in its cell on a clean face, where a film that grows is crowded and rough. Energies are electronic, with no zero-point energy unless they say so. The slab is Rh64, with its lowest 32 atoms held, in a cell of 1.01 nm² by 25 Å, with a dipole correction. Its k-mesh is 2×2 shifted for structures and 3×3 shifted for energies, which are extrapolated from a Gaussian smearing of 0.2 eV. Each energy had a search for lower electronic states. rev-vdW-DF2's also tested for a magnet, and the other methods have spin only where it found one. Free molecules and solids were relaxed in rev-vdW-DF2 too, in cells and meshes of their own, and each method has one cutoff for them and the slab. Atoms count as bonded within 1.22 times the sum of their covalent radii plus 0.1 Å, and hollows of different stacking aren't told apart. Wavenumbers are with the slab held still, so by the reduced mass the stretch of a bond to one of its atoms is too low, by up to about half where that atom is much the lighter.", "search": "The learned potential PET-MAD relaxed 112 starts, which were made by docking it at random sites. It then tried 96 changes to the lowest. Another learned potential relaxed 144 more starts. DFT relaxed 6 of the proposed structures. Its state came from none of those searches' starts, but from a second search or a saddle's descent.", "known_errors": ["Against 9 binding energies of H, O and small molecules on Ru, Rh and Ir, derived from measurements, the mean absolute error was 0.33 eV (29% of the mean size) in rev-vdW-DF2, 0.49 (43%) in r²SCAN+rVV10, 0.33 (29%) in optB88-vdW and 0.29 (25%) in RPBE. In rev-vdW-DF2, all of them were too strong. RPBE's error is mostly that of NH₃ and two alkanes, which it binds too weakly or not at all. In rev-vdW-DF2, 7 differences between them of over 0.2 eV (0.61 on average) were 25% off, and 100% had the right sign. So rev-vdW-DF2 missed our pass mark (0.2 eV and 25%, with differences under 50% off and 85% right in sign). Trends between faces are barely tested. No measured case had a halogen, a precursor or a large ligand, or was on Mo or a compound.", "In all 26 whole reactions that were checked against tabulated enthalpies (of metal halides, carbonyls and RuO₄), all four methods put the way from the gaseous precursor to the film too far uphill, by a mean 1.6 to 1.9 eV a molecule (47% to 57% of the mean size). Their spread doesn't show this error, and how it's shared among the steps is unknown.", "A random 75 early fragments were searched again, about three times as hard and from another seed. In rev-vdW-DF2 that found a state over 0.1 eV lower (3% of a mean formation energy) in 6 of them, by at most 0.8 eV. The larger ones among them had had about 50 to 65 starts on PET-MAD, where later ones have 112."], "first_starts_that_became_something_else_on_PET-MAD": {"AlH(acac)* + H*": 88, "Al(acac)* + 2 H*": 10, "AlH(CH3C(O)CC(CH3)O)* + 2 H*": 1}, "adsorption_energy_eV": {"reaction": "AlH2(acac)(g) → AlH2(acac)*", "rev-vdW-DF2": -2.59, "r²SCAN+rVV10": -3.34, "optB88-vdW": -2.41, "RPBE": -0.43, "range": "2.91 eV, 133% of their mean size (0.93 eV without RPBE)", "signs": "agree"}, "formation_energy_eV": {"reaction": "Al(solid) + 5 CH4(g) + 2 H2O(g) → AlH2(acac)* + 7.5 H2(g)", "rev-vdW-DF2": 1.64, "r²SCAN+rVV10": 1.58, "optB88-vdW": 1.48, "RPBE": 4.76, "range": "3.28 eV, 139% of their mean size (0.16 eV without RPBE)", "signs": "agree"}, "desorption": {"about": "Whole, by detailed balance with an ideal gas, assuming that every collision sticks with no barrier, on 15 sites a nm². It may react sooner. The adsorbate's atoms vibrate harmonically on a rigid slab, with imaginary modes and those under 50 cm⁻¹ raised to that, which understates the entropy of what is loosely bound.", "°C": [200, 300, 400], "rev-vdW-DF2_zero_point_change_on_adsorbing_eV": -0.08, "free_energy_of_adsorption_at_10_Pa_eV": {"rev-vdW-DF2": [-1.18, -0.87, -0.57], "r²SCAN+rVV10": [-1.93, -1.62, -1.32], "optB88-vdW": [-0.99, -0.68, -0.38]}, "log10_rate_constant_per_s": {"rev-vdW-DF2": [-8.7, -3.8, -0.5], "r²SCAN+rVV10": [-16.7, -10.4, -6.1], "optB88-vdW": [-6.7, -2.2, 0.9], "range": [10.0, 8.2, 7.0]}, "unbound_at_this_structure_or_too_weakly_bound_for_a_rate_in": ["RPBE"]}, "in_rev-vdW-DF2": {"bonded": "Al to 3 Rh; O to 1 Rh; C to 1 Rh (×2); H to 1 Rh (×2)", "bonds_to_the_slab_Å": {"Al1–Rh(s)": [2.37, 2.42, 2.46], "O7–Rh(s)": [2.08], "C8–Rh(s)": [2.17], "C10–Rh(s)": [2.24], "H16–Rh(s)": [1.65], "H17–Rh(s)": [1.65]}, "own_bonds_Å": {"C2–C6": 1.5, "C6–O7": 1.29, "C6–C8": 1.44, "Al1–C10": 2.37, "C8–C10": 1.5, "C10–C11": 1.52, "Al1–O15": 1.73, "C10–O15": 1.42, "Al1–H16": 1.9, "Al1–H17": 1.91}, "bader_charge_e": 0.44, "bader_charges_e": {"Al1": 2.23, "C2": 0.01, "C6": 0.74, "O7": -1.06, "C8": -0.1, "C10": 0.37, "C11": 0.01, "O15": -1.26}, "work_function_eV": {"clean": 5.43, "with_it": 4.66}, "d_band_centre_of_the_bonded_atoms_when_clean_eV": -1.77, "largest_move_of_a_slab_atom_Å": 0.18, "wavenumbers_cm-1": "57 85 91 118 168 178 201 225 240 272 282 303 317 321 333 358 424 450 470 570 605 703 740 760 802 841 877 928 977 983 989 1056 1139 1179 1334 1339 1348 1362 1372 1407 1413 1420 1670 1694 2774 2907 2919 2974 2974 2985 3036", "structure_Å": "Al1 0.00 0.00 1.87; C2 3.18 3.98 3.19; H3 2.80 5.00 3.21; H4 3.24 3.59 4.22; H5 4.20 3.97 2.77; C6 2.28 3.05 2.41; O7 2.77 1.89 2.11; C8 0.89 3.38 2.22; H9 0.60 4.34 2.68; C10 -0.17 2.33 2.28; C11 -1.50 2.91 2.72; H12 -2.33 2.19 2.60; H13 -1.77 3.85 2.19; H14 -1.42 3.16 3.80; O15 0.12 1.21 3.11; H16 1.59 -1.02 1.69; H17 -1.69 -0.88 1.77; Rh(s) -1.50 -0.76 0.14; Rh(s) 1.34 -0.79 0.08; Rh(s) -0.15 1.72 0.13; Rh(s) 2.63 1.60 0.05; Rh(s) 1.26 3.94 0.16"}, "doubts": ["Some of these results are doubtful; see the notes after them."], "notes_on_the_results": {"doubts": ["In DFT 5 of its 6 starts didn't stay whole, and the lowest of those became Al(acac)* + 2 H*, so this minimum may be a high and short-lived one, whose energy is no guide to how strongly the face binds it."]}, "run_times": ["a search for a fragment's poses with the learned potential PET-MAD (81 atoms): 876 s on 16 vCPUs (AMD EPYC).", "relaxations with a learned potential, and not DFT (81 atoms): 27 s on one shared H100.", "rev-vdW-DF2 relaxation of a slab, 7 runs (64 to 81 atoms): 27 to 416 s each on 16 vCPUs (AMD EPYC, Intel Xeon).", "rev-vdW-DF2 single point on a slab, with a search for lower electronic states, 3 runs (64 to 81 atoms): 18 to 781 s each on 16 vCPUs (AMD EPYC, Intel Xeon).", "r²SCAN+rVV10 single point on a slab, with a search for lower electronic states, 2 runs (64 to 81 atoms): 101 to 141 s each on 16 vCPUs (AMD EPYC).", "optB88-vdW single point on a slab, with a search for lower electronic states, 2 runs (64 to 81 atoms): 40 to 60 s each on 16 vCPUs (AMD EPYC).", "RPBE single point on a slab, with a search for lower electronic states, 2 runs (64 to 81 atoms): 29 to 113 s each on 16 vCPUs (AMD EPYC, Intel Xeon).", "rev-vdW-DF2 force constants of an adsorbate by finite differences in the DFT code, 3 runs (81 atoms): 727 to 1,619 s each on 16 vCPUs (Intel Xeon)."]}